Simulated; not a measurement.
{"material": "monolayer WS₂ on NbSe₂", "family": "contacts to monolayer semiconductors", "design": {"channel": "WS2", "contact": "NbSe2", "face": null}, "system": "monolayer WS₂ on NbSe₂", "channel": "WS₂", "contact": "NbSe₂", "contact_structure": "2H", "contact_face": "(0001)", "method": "One unstrained sheet on a slab of the contact, relaxed in r²SCAN+rVV10 by our DFT code, with 0.1 eV of Gaussian smearing, from a structure that the learned potential PET-MAD had chosen and relaxed. The free sheet's HSE06 band edges, with spin–orbit shifts from r²SCAN in VASP, are placed by the electrostatic potential at the sheet's innermost atoms. The values are the cells' weighted mean.", "check_against_measurements": {"summary": "Against published spectra of 18 monolayers on clean conductors (such as those of Bruix et al.), hole barriers were 0.20 eV off (root mean square, and 0.64 at worst), and the change from one channel to another 0.13 eV off, while three monolayer transistors' electron barriers (Xing et al. and Liu et al.) were 0.16 to 0.63 eV under the calculated ones. The change from one contact to another is much less sure: in those spectra it was 0.23 eV off, no better than predicting no change (0.20), and in devices, mostly of thicker flakes that were calculated as one sheet, it was 0.34 eV off against 0.42, a gain that rests on one laboratory's series, with only 5 of 14 large calculated changes measured at half their size or more. One more measured contact gave no result, as its relaxation didn't settle. A later comparison, with one spectrum each of MoSSe, WSSe, PtTe₂, phosphorene, arsenene and PbI₂ (such as that of Sakano et al.), was worse: their hole barriers were 0.38 eV off (0.73 for phosphorene), and a change of channel 0.41 eV, against 0.73 for predicting none. Beyond those, only the dichalcogenides of Mo and W, PtSe₂, InSe and GaSe were compared. The other properties, the metallic compounds and most of the other contacts weren't.", "properties": {"electron barrier": {"bar": "missed, with an error of 0.23 eV in a change of contact in spectra, against 0.20 for predicting no change, though it met the bar in devices and, over all the spectra, for a change of channel", "least_change_taken_as_resolved": "0.45 eV"}, "hole barrier": {"bar": "missed, with an error of 0.23 eV in a change of contact in spectra, against 0.20 for predicting no change, though it met the bar in devices and, over all the spectra, for a change of channel", "least_change_taken_as_resolved": "0.45 eV"}}, "failed": {"a barrier's change between two contacts, against spectra": "an error in a change of 0.23 eV, against a bar of 0.40 and 0.20 for predicting no change, though it beat that against devices"}}, "limits": "This is an ideal, clean and static contact to an undoped sheet, unlike a metal that is evaporated straight onto one. The free sheet's edges are moved rigidly, which leaves out the contact's screening of the gap and the mixing of their states. Barriers read from transistors can be far lower. Only pure Fe, Co and Ni have spin, and no charge density wave is looked for. The sheet can shift one thin slab's work function by up to about 0.3 eV.", "definitions": "The electron barrier is the sheet's conduction edge less the Fermi level, and the hole barrier the Fermi level less its valence edge. The spacing is between the two facing planes of atoms. The work of separation parts the two without letting either relax.", "free_sheet": {"structure": "2H", "lattice_A": [3.17, 3.17], "ionisation_energy_eV": 5.89, "electron_affinity_eV": 3.823}, "values": {"electron_barrier_eV": 1.731, "hole_barrier_eV": 0.336, "work_function_of_slab_underside_eV": 5.788, "vacuum_level_change_on_adding_sheet_eV": -0.223, "rigid_work_of_separation_J_per_m2": 0.305, "spacing_between_outer_planes_A": 3.366}, "cells": [{"contact_thickness": "2 layers", "contact_strains": [-0.0035, -0.0035], "area_A2": 165.3, "weight": 1, "values": {"electron_barrier_eV": 1.731, "hole_barrier_eV": 0.336, "work_function_of_slab_underside_eV": 5.788, "vacuum_level_change_on_adding_sheet_eV": -0.223, "rigid_work_of_separation_J_per_m2": 0.305, "spacing_between_outer_planes_A": 3.366}, "largest_force_eV_per_A": 0.034, "structure_from_learned_potential": {"cell_A": [[-11.093, 8.235, 0.0], [-1.585, -13.725, 0.0], [0.0, 0.0, 30.199]], "symbols": ["W", "S", "S", "W", "S", "S", "W", "S", "S", "W", "S", "S", "W", "S", "S", "W", "S", "S", "W", "S", "S", "W", "S", "S", "W", "S", "S", "W", "S", "S", "W", "S", "S", "W", "S", "S", "W", "S", "S", "W", "S", "S", "W", "S", "S", "W", "S", "S", "W", "S", "S", "W", "S", "S", "W", "S", "S", "Se", "Se", "Se", "Se", "Se", "Se", "Se", "Se", "Se", "Se", "Se", "Se", "Se", "Se", "Se", "Se", "Nb", "Nb", "Nb", "Nb", "Nb", "Nb", "Nb", "Nb", "Nb", "Nb", "Nb", "Nb", "Nb", "Nb", "Nb", "Nb", "Se", "Se", "Se", "Se", "Se", "Se", "Se", "Se", "Se", "Se", "Se", "Se", "Se", "Se", "Se", "Se", "Se", "Se", "Se", "Se", "Se", "Se", "Se", "Se", "Se", "Se", "Se", "Se", "Se", "Se", "Se", "Se", "Nb", "Nb", "Nb", "Nb", "Nb", "Nb", "Nb", "Nb", "Nb", "Nb", "Nb", "Nb", "Nb", "Nb", "Nb", "Nb", "Se", "Se", "Se", "Se", "Se", "Se", "Se", "Se", "Se", "Se", "Se", "Se", "Se", "Se", "Se", "Se"], "positions_A": [[-16.38, -11.602, 21.636], [-16.379, -9.77, 23.198], [-16.379, -9.766, 20.081], [-17.966, -8.855, 21.635], [-17.963, -7.025, 23.196], [-17.96, -7.026, 20.07], [-19.547, -6.113, 21.634], [-19.549, -4.282, 23.197], [-19.552, -4.28, 20.075], [-11.621, -14.346, 21.637], [-11.624, -12.516, 23.198], [-11.622, -12.518, 20.07], [-13.21, -11.606, 21.636], [-13.208, -9.772, 23.197], [-13.208, -9.78, 20.077], [-14.792, -8.857, 21.636], [-14.792, -7.025, 23.196], [-14.785, -7.028, 20.073], [-16.377, -6.114, 21.633], [-16.378, -4.283, 23.197], [-16.379, -4.287, 20.072], [-17.964, -3.37, 21.637], [-17.962, -1.537, 23.198], [-17.958, -1.54, 20.084], [-19.548, -0.621, 21.636], [-19.548, 1.209, 23.197], [-19.544, 1.208, 20.072], [-10.041, -11.6, 21.635], [-10.04, -9.77, 23.197], [-10.036, -9.768, 20.073], [-11.624, -8.857, 21.634], [-11.624, -7.027, 23.196], [-11.624, -7.028, 20.069], [-13.207, -6.111, 21.633], [-13.21, -4.281, 23.197], [-13.209, -4.278, 20.072], [-14.795, -3.368, 21.634], [-14.793, -1.537, 23.196], [-14.79, -1.54, 20.07], [-16.375, -0.622, 21.636], [-16.378, 1.209, 23.197], [-16.376, 1.208, 20.071], [-17.963, 2.122, 21.635], [-17.964, 3.953, 23.198], [-17.964, 3.95, 20.071], [-10.04, -6.115, 21.635], [-10.041, -4.283, 23.198], [-10.044, -4.284, 20.082], [-11.626, -3.366, 21.637], [-11.624, -1.534, 23.198], [-11.616, -1.533, 20.078], [-13.209, -0.622, 21.634], [-13.21, 1.208, 23.197], [-13.212, 1.209, 20.072], [-8.455, -3.369, 21.637], [-8.453, -1.537, 23.198], [-8.451, -1.543, 20.075], [-8.331, 6.172, 16.731], [-8.719, 2.734, 16.732], [-5.566, 4.119, 16.711], [-9.129, -0.687, 16.731], [-5.941, 0.681, 16.727], [-2.776, 2.066, 16.734], [-9.502, -4.111, 16.719], [-6.344, -2.747, 16.733], [-3.194, -1.376, 16.732], [-0.002, -0.013, 16.739], [-6.745, -6.181, 16.732], [-3.566, -4.82, 16.721], [-0.402, -3.42, 16.726], [-3.969, -8.238, 16.732], [-0.798, -6.859, 16.735], [-1.205, -10.306, 16.725], [-7.549, 4.346, 15.055], [-7.93, 0.902, 15.064], [-4.751, 2.284, 15.06], [-8.313, -2.508, 15.058], [-5.163, -1.146, 15.055], [-1.986, 0.226, 15.076], [-8.724, -5.95, 15.061], [-5.552, -4.58, 15.065], [-2.385, -3.199, 15.064], [-10.302, 6.405, 15.055], [-5.944, -8.004, 15.058], [-2.776, -6.647, 15.057], [-10.695, 2.975, 15.068], [-3.176, -10.063, 15.056], [-11.109, -0.453, 15.066], [-11.498, -3.902, 15.064], [-8.327, 6.176, 13.387], [-8.725, 2.735, 13.394], [-5.556, 4.114, 13.396], [-9.125, -0.688, 13.395], [-5.95, 0.686, 13.392], [-2.776, 2.051, 13.396], [-9.514, -4.117, 13.397], [-6.342, -2.752, 13.389], [-3.175, -1.372, 13.398], [-0.012, -0.003, 13.396], [-6.742, -6.178, 13.395], [-3.571, -4.808, 13.397], [-0.404, -3.435, 13.396], [-3.969, -8.239, 13.386], [-0.795, -6.861, 13.395], [-1.193, -10.3, 13.397], [-7.924, -7.777, 10.336], [-6.735, 2.516, 10.336], [-5.15, -9.836, 10.336], [-7.132, -0.915, 10.336], [-3.962, 0.458, 10.336], [-2.377, -11.895, 10.336], [-7.528, -4.346, 10.336], [-4.358, -2.974, 10.336], [-1.189, -1.601, 10.336], [-10.697, -5.719, 10.336], [-4.754, -6.405, 10.336], [-1.585, -5.032, 10.336], [-9.509, 4.575, 10.336], [-1.981, -8.464, 10.336], [-9.905, 1.144, 10.336], [-10.301, -2.287, 10.336], [-7.528, 4.346, 8.677], [-7.924, 0.915, 8.677], [-4.754, 2.287, 8.677], [-8.32, -2.516, 8.677], [-5.15, -1.144, 8.677], [-1.981, 0.229, 8.677], [-8.716, -5.947, 8.677], [-5.547, -4.575, 8.677], [-2.377, -3.202, 8.677], [-10.301, 6.405, 8.677], [-5.943, -8.006, 8.677], [-2.773, -6.634, 8.677], [-10.697, 2.974, 8.677], [-3.17, -10.065, 8.677], [-11.093, -0.458, 8.677], [-11.49, -3.889, 8.677], [-7.924, -7.777, 7.0], [-6.735, 2.516, 7.0], [-5.15, -9.836, 7.0], [-7.132, -0.915, 7.0], [-3.962, 0.458, 7.0], [-2.377, -11.895, 7.0], [-7.528, -4.346, 7.0], [-4.358, -2.974, 7.0], [-1.189, -1.601, 7.0], [-10.697, -5.719, 7.0], [-4.754, -6.405, 7.0], [-1.585, -5.032, 7.0], [-9.509, 4.575, 7.0], [-1.981, -8.464, 7.0], [-9.905, 1.144, 7.0], [-10.301, -2.287, 7.0]]}, "structure_after_dft": {"cell_A": [[-11.093, 8.235, 0.0], [-1.585, -13.725, 0.0], [0.0, 0.0, 30.199]], "symbols": ["W", "S", "S", "W", "S", "S", "W", "S", "S", "W", "S", "S", "W", "S", "S", "W", "S", "S", "W", "S", "S", "W", "S", "S", "W", "S", "S", "W", "S", "S", "W", "S", "S", "W", "S", "S", "W", "S", "S", "W", "S", "S", "W", "S", "S", "W", "S", "S", "W", "S", "S", "W", "S", "S", "W", "S", "S", "Se", "Se", "Se", "Se", "Se", "Se", "Se", "Se", "Se", "Se", "Se", "Se", "Se", "Se", "Se", "Se", "Nb", "Nb", "Nb", "Nb", "Nb", "Nb", "Nb", "Nb", "Nb", "Nb", "Nb", "Nb", "Nb", "Nb", "Nb", "Nb", "Se", "Se", "Se", "Se", "Se", "Se", "Se", "Se", "Se", "Se", "Se", "Se", "Se", "Se", "Se", "Se", "Se", "Se", "Se", "Se", "Se", "Se", "Se", "Se", "Se", "Se", "Se", "Se", "Se", "Se", "Se", "Se", "Nb", "Nb", "Nb", "Nb", "Nb", "Nb", "Nb", "Nb", "Nb", "Nb", "Nb", "Nb", "Nb", "Nb", "Nb", "Nb", "Se", "Se", "Se", "Se", "Se", "Se", "Se", "Se", "Se", "Se", "Se", "Se", "Se", "Se", "Se", "Se"], "positions_A": [[-16.38, -11.6, 21.637], [-16.38, -9.769, 23.202], [-16.38, -9.764, 20.086], [-17.966, -8.854, 21.638], [-17.963, -7.025, 23.199], [-17.96, -7.024, 20.07], [-19.546, -6.111, 21.634], [-19.552, -4.282, 23.2], [-19.553, -4.278, 20.074], [-11.619, -14.346, 21.636], [-11.623, -12.517, 23.198], [-11.622, -12.517, 20.069], [-13.209, -11.606, 21.635], [-13.206, -9.776, 23.2], [-13.21, -9.78, 20.077], [-14.79, -8.857, 21.641], [-14.789, -7.026, 23.201], [-14.784, -7.028, 20.078], [-16.375, -6.114, 21.637], [-16.379, -4.285, 23.201], [-16.383, -4.287, 20.075], [-17.965, -3.37, 21.64], [-17.96, -1.538, 23.203], [-17.958, -1.54, 20.089], [-19.545, -0.62, 21.639], [-19.546, 1.208, 23.2], [-19.543, 1.208, 20.072], [-10.041, -11.599, 21.635], [-10.04, -9.769, 23.199], [-10.036, -9.766, 20.074], [-11.625, -8.858, 21.634], [-11.624, -7.029, 23.198], [-11.625, -7.028, 20.07], [-13.206, -6.109, 21.636], [-13.21, -4.28, 23.201], [-13.211, -4.276, 20.074], [-14.796, -3.368, 21.636], [-14.791, -1.538, 23.199], [-14.792, -1.541, 20.071], [-16.374, -0.622, 21.638], [-16.377, 1.208, 23.2], [-16.378, 1.209, 20.071], [-17.961, 2.122, 21.636], [-17.963, 3.951, 23.201], [-17.965, 3.95, 20.072], [-10.04, -6.116, 21.637], [-10.042, -4.284, 23.202], [-10.046, -4.284, 20.085], [-11.626, -3.364, 21.64], [-11.622, -1.533, 23.2], [-11.616, -1.533, 20.077], [-13.208, -0.622, 21.634], [-13.21, 1.206, 23.198], [-13.215, 1.208, 20.072], [-8.455, -3.371, 21.639], [-8.451, -1.539, 23.199], [-8.45, -1.545, 20.076], [-8.322, 6.16, 16.734], [-8.709, 2.747, 16.728], [-5.57, 4.121, 16.714], [-9.115, -0.694, 16.727], [-5.937, 0.681, 16.654], [-2.761, 2.054, 16.735], [-9.492, -4.102, 16.716], [-6.355, -2.739, 16.732], [-3.176, -1.36, 16.729], [-0.011, -0.008, 16.732], [-6.738, -6.176, 16.666], [-3.557, -4.83, 16.72], [-0.397, -3.421, 16.653], [-3.952, -8.223, 16.731], [-0.802, -6.859, 16.729], [-1.198, -10.299, 16.653], [-7.538, 4.348, 15.039], [-7.997, 0.919, 15.042], [-4.704, 2.347, 15.047], [-8.32, -2.508, 15.039], [-5.124, -1.214, 15.037], [-1.983, 0.231, 15.053], [-8.792, -5.945, 15.048], [-5.502, -4.511, 15.05], [-2.458, -3.195, 15.047], [-10.255, 6.461, 15.038], [-5.913, -8.075, 15.047], [-2.768, -6.639, 15.037], [-10.67, 2.909, 15.044], [-3.244, -10.054, 15.039], [-11.054, -0.4, 15.043], [-11.463, -3.959, 15.046], [-8.315, 6.164, 13.36], [-8.711, 2.753, 13.365], [-5.563, 4.119, 13.366], [-9.111, -0.697, 13.361], [-5.942, 0.689, 13.433], [-2.766, 2.044, 13.366], [-9.5, -4.108, 13.368], [-6.355, -2.747, 13.362], [-3.161, -1.359, 13.368], [-0.018, 0.001, 13.368], [-6.736, -6.175, 13.441], [-3.563, -4.818, 13.365], [-0.402, -3.431, 13.432], [-3.957, -8.224, 13.362], [-0.803, -6.86, 13.363], [-1.19, -10.296, 13.431], [-7.924, -7.777, 10.349], [-6.735, 2.516, 10.349], [-5.15, -9.836, 10.349], [-7.132, -0.915, 10.349], [-3.962, 0.458, 10.349], [-2.377, -11.895, 10.349], [-7.528, -4.346, 10.349], [-4.358, -2.974, 10.349], [-1.189, -1.601, 10.349], [-10.697, -5.719, 10.349], [-4.754, -6.405, 10.349], [-1.585, -5.032, 10.349], [-9.509, 4.575, 10.349], [-1.981, -8.464, 10.349], [-9.905, 1.144, 10.349], [-10.301, -2.287, 10.349], [-7.528, 4.346, 8.692], [-7.924, 0.915, 8.692], [-4.754, 2.287, 8.692], [-8.32, -2.516, 8.692], [-5.15, -1.144, 8.692], [-1.981, 0.229, 8.692], [-8.716, -5.947, 8.692], [-5.547, -4.575, 8.692], [-2.377, -3.202, 8.692], [-10.301, 6.405, 8.692], [-5.943, -8.006, 8.692], [-2.773, -6.634, 8.692], [-10.697, 2.974, 8.692], [-3.17, -10.065, 8.692], [-11.093, -0.458, 8.692], [-11.49, -3.889, 8.692], [-7.924, -7.777, 7.015], [-6.735, 2.516, 7.015], [-5.15, -9.836, 7.015], [-7.132, -0.915, 7.015], [-3.962, 0.458, 7.015], [-2.377, -11.895, 7.015], [-7.528, -4.346, 7.015], [-4.358, -2.974, 7.015], [-1.189, -1.601, 7.015], [-10.697, -5.719, 7.015], [-4.754, -6.405, 7.015], [-1.585, -5.032, 7.015], [-9.509, 4.575, 7.015], [-1.981, -8.464, 7.015], [-9.905, 1.144, 7.015], [-10.301, -2.287, 7.015]]}}], "notes_on_the_results": {"notes": ["the contact's top layer has distorted, by up to 0.08 Å, as in a charge density wave that fits this cell or by the sheet's pull, while the slab's bottom was held flat, so the barriers and the step in the vacuum level include any change that this makes in the contact"]}, "run_times": ["starting structure from the learned potential PET-MAD (153 atoms): 38 s on 16 vCPUs (AMD EPYC).", "r²SCAN+rVV10 relaxation in our DFT code (153 atoms): 2,590 s on 60 vCPUs (AMD EPYC).", "r²SCAN+rVV10 single point in our DFT code (153 atoms): 277 s on 60 vCPUs (AMD EPYC).", "r²SCAN+rVV10 single points on the whole and its two parts in our DFT code (153 atoms): 188 s on 60 vCPUs (AMD EPYC)."]}